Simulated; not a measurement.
{"formula": "Fe0.5Sc0.5F3", "space_group": "R-3c", "property": "random alloy", "of": {"alloy": "Fe1-xScxF3", "x": 0.5}, "method": {"name": "r²SCAN+U (U = 2.5 eV on Fe) on a special quasirandom cell of 64 atoms, at 0 K and without the entropy of mixing; the gap is HSE06's without spin–orbit coupling, from that cell's highest filled level to its lowest empty one", "program": "The DFT code, and icet 4.0 for the arrangement", "known_error": "In our tests on 44 magnetic insulators of 3d metals, HSE06 missed the measured gap, mostly an edge of absorption, by 0.7 eV on average, and was usually too wide."}, "notes": ["The gap is that of one small arrangement, whose outermost levels may lie on a few atoms, so it can differ in a larger cell.", "r²SCAN+U can choose the wrong magnetic order for an end member, or give one to a crystal that really has none.", "The distances are means over each shared site's 6 nearest atoms.", "The formation energy is relative to Fe's fitted energy, hcp Sc (ferromagnetic in r²SCAN, unlike the real metal; the moments lower that metal by about 40 meV per Sc atom) and F₂'s fitted energy."], "structure": {"cell": {"a": 5.329, "c": 13.715}, "sites": [[{"Fe": 0.5, "Sc": 0.5}, "6b", 0, 0, 0], ["F", "18e", 0.4114, 0, 0.25]], "relaxed_in": "r²SCAN+U", "starting_structure": "one between the relaxed FeF3 and ScF3, both begun in the structure of FeF3, which is a measured one from the Crystallography Open Database"}, "values": {"band_gap_eV": 5.44, "mixing_energy_meV_per_atom": 7.6, "interaction_parameter_eV_per_shared_site": 0.121, "formation_energy_eV_per_atom": -3.447, "net_spin_moment_μB_per_atom": 0.0, "mean_sizes_of_spin_moments_in_atomic_spheres_μB": {"Fe": 4.1}, "density_g_per_cm3": 3.17, "volume_Å3_per_atom": 14.05, "volume_above_vegards_law_percent": -2.0, "mean_nearest_neighbour_distances_Å": {"Fe–F": 1.94, "Sc–F": 2.01}}, "ground_state": {"method": "r²SCAN+U", "program": "dft", "energy_above_hull_meV_per_atom": 8}, "notes_on_the_results": {"notes": ["The cell's spins were started in the antiferromagnetic order that was found for FeF3. No other start was tried, so a lower state may exist, and a real alloy's spins may be disordered. The mixing energy is taken from each end member's own lowest state, which for ScF3 has no moments.", "The structure is the supercell's average, in FeF3's symmetry, and the atoms lie up to 0.14 Å from its sites. A learned potential took the relaxation's first steps, and DFT finished it.", "Another structure of this formula, one from Alexandria in space group Fm-3m, lies 5 meV per atom above the crystal, which counts as a tie, and its volume is about 9% larger."]}, "run_times": {"this_property": ["r²SCAN+U single point, 13 runs: from 4 s (8 atoms, 108 k-points, light settings) to 14 s (8 atoms, 432 k-points, spin-polarised) on 4 vCPUs (AMD EPYC), summing to 93 s.", "r²SCAN+U relaxation, 2 runs (8 atoms, 108 k-points, spin-polarised): 13 s (8 steps) and 15 s (7 steps) on 4 vCPUs (AMD EPYC).", "r²SCAN+U single point with band energies (8 atoms, 432 k-points, bands at 92 k-points, spin-polarised): 8 s on 16 vCPUs (AMD EPYC).", "r²SCAN+U single point with band energies (8 atoms, 432 k-points, bands at 7 k-points, spin-polarised): 13 s on 4 vCPUs (AMD EPYC).", "The learned potential PET-MAD, first guess at the structure, which DFT may not use (8 atoms): 12 s on 4 vCPUs (AMD EPYC).", "r²SCAN single point, 3 runs (8 atoms): from 5 s (4×4×4 k-mesh, spin-polarised) to 6 s (7×7×7 k-mesh) on 4 vCPUs (AMD EPYC), summing to 16 s.", "r²SCAN relaxation, 3 runs (8 atoms): from 6 s (4×4×4 k-mesh, 2 steps) to 7 s (50 k-points, 5 steps) on 4 vCPUs (AMD EPYC), summing to 20 s.", "r²SCAN single point with band energies, 2 runs (8 atoms, 7×7×7 k-mesh): 6 s (bands at 3 k-points) and 8 s (bands at 60 k-points) on 4 vCPUs (AMD EPYC).", "The learned potential PET-OMat, relaxations of the shaken end members, with the choice of their supercell (64 atoms): 40 s on 4 vCPUs (AMD EPYC).", "icet and the learned potential PET-OMat, search for a special quasirandom structure, and its relaxation to start DFT from (64 atoms): 51 s on 4 vCPUs (AMD EPYC).", "r²SCAN+U relaxation (64 atoms, 12 k-points, spin-polarised, 6 steps): 82 s on 16 vCPUs (AMD EPYC).", "r²SCAN+U single point (64 atoms, 48 k-points, spin-polarised): 2.0 min on 16 vCPUs (AMD EPYC).", "r²SCAN+U single point with band energies, 2 runs (64 atoms, 48 k-points, spin-polarised): 3.0 min (bands at 14 k-points) and 3.7 min (bands at 36 k-points) on 16 vCPUs (AMD EPYC).", "HSE06 single point with band energies (64 atoms, 8 k-points, bands at 1 k-point, spin-polarised): 1.9 min on 32 vCPUs (AMD EPYC).", "Together these used 4.1 vCPU-hours.", "Its runs, timed or not, include those on its pure end members."]}}